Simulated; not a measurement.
{"formula": "LaV2Al20", "space_group": "Fd-3m", "property": "sound speeds, the Debye temperature, and rough estimates of the thermal conductivity", "method": {"name": "Christoffel's equation for sound, starting from the crystal as relaxed in optB88-vdW", "program": "VASP 6.6.1", "run_in": "optB88-vdW", "by_quantity": ["Debye temperature, longitudinal speed of sound, transverse speed of sound: optB88-vdW, from the elastic constants"], "in_general": "The elastic constants, from strained cells in the ground state's own method, give the speeds and the Debye temperature. Cahill's model gives the conductivity of a glass, and Slack's formula a rough one for the crystal, with no scattering calculated and the anharmonicity guessed from Poisson's ratio. In our test on 51 measured crystals, with r²SCAN's elastic constants, Slack's was typically off by a factor of 2.6, either way. The ground state's own program gives the stresses. Our own scripts fit the elastic constants to them, and apply the published formulas."}, "values": {"longitudinal_sound_speed_of_a_polycrystal_in_km/s": 6.94, "shear_sound_speed_of_a_polycrystal_in_km/s": 4.12, "Debye_mean_of_the_sound_speeds_in_km/s": 4.56, "highest_sound_speed_in_any_direction_in_km/s": 7.0, "lowest_sound_speed_in_any_direction_in_km/s": 4.01, "acoustic_impedance_of_a_polycrystal_in_MRayl": 23.0, "Debye_temperature_from_the_elastic_constants_in_K": 529, "least_lattice_thermal_conductivity_at_300_K_by_Cahill's_model_in_W/(m_K)": 1.07, "lattice_thermal_conductivity_at_300_K_by_Slack's_formula_in_W/(m_K)": null}, "structure": {"origin_choice": 2, "cell": {"a": 14.615}, "sites": [["La", "8a", 0.125, 0.125, 0.125], ["V", "16d", 0.5, 0.5, 0.5], ["Al", "16c", 0, 0, 0], ["Al", "48f", 0.4868, 0.125, 0.125], ["Al", "96g", 0.0585, 0.0585, 0.326]], "relaxed_in": "optB88-vdW", "starting_structure": "a measured one from the Crystallography Open Database"}, "notes_on_the_results": {"notes": ["Sound, from the elastic constants by VASP's optB88-vdW: in a polycrystal 6.94 km/s lengthwise and 4.12 in shear, from a bulk modulus of 84.7 GPa, a shear modulus of 56.4 GPa and a density of 3.32 g/cm³. Its acoustic impedance is 23.0 MRayl.", "The three waves' speeds in km/s are 6.85, 4.20 and 4.20 along a. Over all directions they range from 4.01 to 7.00.", "Debye temperature: 529 K, from a mean speed of 4.56 km/s, which is over the single crystal's directions and weights the slowest waves most.", "Cahill's model gives 1.07 W/(m K) at 300 K for the conductivity that its lattice would have as a glass, which is roughly the least that it could have.", "In optB88-vdW it is a metal, whose electrons carry and scatter heat, so Slack's estimate is left out."]}, "run_times": {"this_calculation": ["The learned potential PET-OMat, finite-difference Hessian to precondition DFT's relaxation, 2 runs (46 atoms): 11 s each on 4 vCPUs (Intel Xeon).", "VASP, optB88-vdW relaxation in a fixed cell for the elastic constants, 2 runs (46 atoms, 6×6×6 k-mesh, 3 steps): 35 to 36 min each on 32 vCPUs (AMD EPYC).", "Together these used 38 vCPU-hours."]}}